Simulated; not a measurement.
{"formula": "Li2SrMnBr6", "space_group": "R3", "property": "band gap", "method": {"name": "HSE06, without phonons or spin–orbit coupling", "program": "dft"}, "notes": ["The least direct gap is taken within one spin.", "HSE06's band edges were sought on its k-mesh, at points where the ground state's bands lie at or near their edges, and where its own levels pointed to a narrower gap. So a place that symmetry doesn't fix is usually taken from those bands, and is only rough.", "Excitations within a partly filled d shell can absorb light far below this gap.", "Coordinates of k are in the reciprocal axes of the conventional cell.", "The remaining notes are on the crystal's structure and ground state.", "r²SCAN+U+rVV10 can choose the wrong magnetic order, or give one to a crystal that really has none."], "caution": "The crystal's structure or ground state is in some doubt; see the notes after the results.", "structure": {"cell": {"a": 6.971, "c": 19.148}, "sites": [["Li", "3a", 0, 0, 0], ["Li", "3a", 0, 0, 0.494], ["Sr", "3a", 0, 0, 0.1951], ["Mn", "3a", 0, 0, 0.6873], ["Br", "9b", 0.0011, 0.3372, 0.756], ["Br", "9b", 0.0136, 0.6226, 0.2628]], "relaxed_in": "r²SCAN+U+rVV10 (U = 1.7 eV on Mn)", "starting_structure": "a calculated one from the Alexandria database"}, "values": {"band_gap_eV": 5.08, "gap_type": "indirect", "valence_top_at": "near k = (0, 0, 0.83)", "conduction_bottom_at": "Γ", "least_direct_gap_eV": 5.17, "least_direct_gap_at": "Γ", "sizes_of_the_largest_moments_within_atomic_spheres_μB": {"Mn": 4.57}}, "ground_state": {"method": "r²SCAN+U+rVV10", "program": "dft", "energy_above_hull_meV_per_atom": 50, "band_gap_eV": 4.45, "magnetic_order": "ferromagnetic", "kind_of_order_is_decided_in_this_method": false}, "notes_on_the_results": {"notes": ["At their nearest, the two edges' k-points lie 0.27 Å⁻¹ apart.", "Both edges belong to the majority spin.", "The remaining notes are on the crystal's structure and ground state.", "The magnetic order is undecided, since the lowest states are too close to rank with confidence.", "The gap depends on the order: in r²SCAN+U+rVV10 and on the same k-points, another state, with opposed spins and no net moment, has a gap that is 0.05 eV wider."], "on_the_method": {"known_error": "We have no test on such salts of divalent manganese, and in our tests on ten ionic halides without moments, to which it gave 4 to 6 eV, HSE06 was 1.1 to 2.6 eV narrower than the measured band gap."}}, "run_times": {"this_property": ["HSE06 single point with band energies (10 atoms, 25 k-points, bands at 6 k-points, spin-polarised): 39 s on 16 vCPUs (Intel Xeon)."]}}